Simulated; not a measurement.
{"material": "V on InAlP₂(001)", "family": "semiconductors under one contact", "design": {"semiconductor": "InAlP2", "face": "(001)", "contact": "V"}, "name": "V on InAlP₂(001)", "semiconductor": "InAlP2", "semiconductor_face": "(001)", "contact": "V", "contact_structure": "bcc", "contact_space_group": "Im-3m", "spin": "none, so any magnetic order is left out", "terminating_element": null, "segregated_element": null, "method": "Periodic cells of alternating semiconductor and contact, each with two interfaces and its own orientation of the contact, which takes the strain. The learned potential PET-MAD chose each cell's endings and arrangement. Our DFT code then relaxed all but the semiconductor's middle in r²SCAN (PAW, 480 eV). A barrier joins r²SCAN's Fermi level to the bulk's HSE06 band edges through the electrostatic potential in that middle, with spin–orbit coupling in the valence edge. It and the interface energy are means of the cell's two interfaces. The interface energy is against the bulk semiconductor and the strained contact, whose strain energy is the learned potential's, at the chemical potentials given, which are in the middle of any range that is left free, and against the pure element for any added atoms. That with no reservoir has each cell at the potentials that favour it least, of those that the two crystals allow with the difference between the two mixed elements held as given. A relaxation has settled once its forces are under 0.12 eV/Å and the next step promises under 0.03 eV, or once they are under 0.35 eV/Å and two steps have gained under 0.03 eV.", "check_against_measurements": {"summary": "The calculated electron barriers were compared with 84 published values, for cleanly laid metals and a few silicides on 16 semiconductors, and their difference between two semiconductors under one contact was 0.42 eV off (root mean square), or 0.38 eV without two partly finished cases. Diamond, SiC, GaN and ZnO were then set aside, as their barriers had been 0.6 to 1.2 eV off in separate checks of changing the contact, and on the other eleven it was 0.30 eV off, against 0.58 eV for predicting none, with barriers that were 0.16 eV too low on average, and nearly 0.4 eV on ZnS, ZnTe and CdTe. The difference between two contacts on one III–V crystal was worse than predicting none, and so was that between two nitrides or other such compounds on Si or Ge. On Ge, counting a later comparison, six of the seven contacts that were calculated under 0.35 eV measure 0.49 to 0.60. The ordered alloys, InAs, GaSb, AlSb, AlP, BP, BAs, BeTe, CdSe, the polar faces of CdS, compound contacts on any of these but Si and Ge, hole barriers, interface energies and the effect of changing the face are unchecked.", "properties": {"electron barrier": {"bar": "missed, with an error in a change of 0.42 eV, against a bar of 0.40 and 1.50 for predicting no change, once two partly finished cases are counted", "least_change_taken_as_resolved": "0.45 eV"}}, "failed": {"a barrier's change between two contacts on one III–V crystal": "an error in a change of 0.22 eV, against a bar of 0.40 and 0.17 for predicting no change", "a barrier's change between two nitrides or other such compounds on Si or Ge": "an error in a change of 0.36 eV, against a bar of 0.40 and 0.26 for predicting no change"}}, "notes": ["every interface is clean and at 0 K; the search lets the outer 3 to 4 Å of each crystal mix, which for a reactive metal can take up most or all of the contact, as that may be only 11 Å thick", "the search is short and can miss the lowest arrangement, and the barriers have no image lowering or band bending", "the k-mesh is shifted to leave out the zone's centre, so states at a band's very edge aren't sampled; a negative barrier means that the Fermi level lies in the band, and its size is rough", "VASP supplied the band edges' small steps from the k-mesh to the true extrema, and the spin–orbit shift", "the two mixed elements' chemical potentials differ as the energies of formation of InP and AlP do, or as nearly as the contact allows", "InAlP₂ is an ordered crystal, which stands for the alloy with equal parts"], "caution": "Some of these results are doubtful; see the notes after them.", "electron_barrier_eV": 1.07, "hole_barrier_eV": 1.16, "hse06_band_gap_eV": 2.23, "interface_energy_J_per_m2": -0.32, "interface_energy_with_no_reservoir_J_per_m2": -0.06, "values_are": "means over the cells", "cells_without_a_result": 0, "barrier_standard_error_eV": 0.09, "barrier_standard_error_is": "from the difference between a cell's two interfaces", "chemical_potentials_against_the_elements_eV": {"In": -0.36, "Al": -1.1, "P": -0.36, "V": 0.0}, "cells": [{"contact_face": "(100)", "contact_strains_percent": [0.3, 0.3], "area_angstrom2": 80.5, "formula": "Al20In21P48V81", "electron_barrier_eV": 0.96, "hole_barrier_eV": 1.27, "interface_energy_J_per_m2": -0.32, "rough_electron_barriers_at_the_semiconductors_upper_and_lower_faces_from_the_field_in_its_middle_eV": [0.82, 1.11], "k_mesh": [4, 4, 1], "largest_force_eV_per_angstrom": 0.032, "relaxation_settled": true, "thickest_mixed_layer_angstrom": 0.0, "contact_atoms": 81, "contact_atoms_over_3.6_angstrom_from_the_semiconductors": 48, "structure_from_the_learned_potential": {"lattice_angstrom": [[4.012, 8.024, 0.0], [-8.024, 4.012, 0.0], [4.702, 1.196, 37.67]], "species": ["V", "V", "V", "V", "V", "V", "V", "V", "V", "V", "V", "V", "V", "V", "V", "V", "V", "V", "V", "V", "V", "V", "V", "V", "V", "V", "V", "P", "P", "P", "P", "P", "P", "P", "In", "In", "In", "In", "In", "P", "P", "P", "P", "P", "Al", "Al", "Al", "Al", "Al", "P", "P", "P", "P", "P", "In", "In", "In", "In", "In", "P", "P", "P", "P", "P", "Al", "Al", "Al", "Al", "Al", "P", "P", "P", "P", "P", "In", "In", "In", "In", "In", "P", "P", "P", "P", "P", "Al", "Al", "Al", "Al", "Al", "P", "P", "P", "P", "P", "In", "In", "In", "In", "In", "P", "P", "P", "P", "P", "Al", "Al", "Al", "Al", "In", "Al", "P", "P", "P", "P", "P", "P", "V", "V", "V", "V", "V", "V", "V", "V", "V", "V", "V", "V", "V", "V", "V", "V", "V", "V", "V", "V", "V", "V", "V", "V", "V", "V", "V", "V", "V", "V", "V", "V", "V", "V", "V", "V", "V", "V", "V", "V", "V", "V", "V", "V", "V", "V", "V", "V", "V", "V", "V", "V", "V", "V"], "cartesian_positions_angstrom": [[0.414, 9.315, -15.832], [-3.599, 7.982, -15.802], [-2.261, 10.659, -15.817], [-0.917, 6.64, -15.811], [-2.244, 3.961, -15.817], [-4.931, 5.313, -15.803], [0.437, 2.646, -15.786], [3.096, 7.999, -15.79], [1.756, 5.313, -15.774], [-1.598, 8.652, -14.357], [-2.919, 5.971, -14.354], [-1.58, 1.971, -14.34], [-4.269, 10.008, -14.337], [-4.262, 3.313, -14.348], [-5.59, 7.332, -14.31], [-6.943, 4.659, -14.31], [-0.248, 4.643, -14.309], [1.089, 7.327, -14.309], [0.388, 9.349, -12.993], [-0.91, 6.666, -12.848], [-3.582, 7.996, -12.834], [0.422, 2.654, -12.828], [-2.237, 10.656, -12.807], [-4.922, 5.296, -12.772], [3.064, 8.081, -12.752], [-2.24, 3.878, -12.766], [1.744, 5.375, -12.648], [-4.196, 10.032, -11.886], [-2.887, 5.96, -11.88], [-4.262, 3.224, -11.824], [-0.293, 4.62, -11.809], [-5.578, 7.354, -11.784], [-6.963, 4.644, -11.774], [0.997, 7.505, -11.762], [-1.927, 2.035, -10.376], [-1.955, 9.608, -9.907], [1.956, 5.8, -9.771], [-6.008, 5.929, -9.621], [-2.004, 6.805, -9.591], [-3.855, 2.006, -8.441], [-0.15, 2.024, -8.354], [-3.983, 10.046, -8.295], [-0.016, 6.01, -8.208], [-3.976, 6.017, -8.169], [-0.014, 0.024, -7.021], [-3.978, 3.931, -7.026], [0.075, 8.091, -7.016], [-0.053, 3.983, -6.979], [-4.03, 8.069, -6.933], [-6.008, 4.004, -5.737], [1.967, 4.012, -5.689], [2.034, 8.029, -5.68], [-2.025, 4.0, -5.673], [-1.967, 8.038, -5.716], [-2.006, 10.03, -4.14], [-6.018, 6.018, -4.14], [2.006, 6.018, -4.14], [-2.006, 2.006, -4.14], [-2.006, 6.018, -4.14], [0.0, 10.03, -2.588], [-4.012, 6.018, -2.588], [-4.012, 10.03, -2.588], [0.0, 2.006, -2.588], [0.0, 6.018, -2.588], [-4.012, 4.012, -1.294], [-4.012, 8.024, -1.294], [0.0, 0.0, -1.294], [0.0, 4.012, -1.294], [0.0, 8.024, -1.294], [-6.018, 4.012, 0.0], [2.006, 4.012, 0.0], [2.006, 8.024, 0.0], [-2.006, 4.012, 0.0], [-2.006, 8.024, 0.0], [-2.006, 10.03, 1.552], [-6.018, 6.018, 1.552], [2.006, 6.018, 1.552], [-2.006, 2.006, 1.552], [-2.006, 6.018, 1.552], [0.0, 10.03, 3.104], [-4.012, 6.018, 3.104], [-4.012, 10.03, 3.104], [0.0, 2.006, 3.104], [0.0, 6.018, 3.104], [-4.012, 4.012, 4.398], [-4.012, 8.024, 4.398], [0.0, 0.0, 4.398], [0.0, 4.012, 4.398], [0.0, 8.024, 4.398], [-6.025, 3.988, 5.666], [2.023, 4.061, 5.708], [2.017, 7.992, 5.731], [-2.008, 4.053, 5.684], [-2.022, 7.945, 5.719], [-6.054, 6.018, 7.163], [-2.041, 9.985, 7.184], [-1.963, 2.045, 7.185], [-1.981, 5.977, 7.355], [2.013, 6.011, 7.365], [0.006, 9.886, 8.661], [-4.115, 5.824, 8.778], [0.016, 2.276, 8.758], [-3.914, 10.265, 8.877], [0.01, 5.885, 8.951], [-4.484, 3.795, 9.92], [0.048, 0.307, 10.008], [0.271, 7.957, 10.018], [0.272, 3.997, 10.53], [-4.854, 7.218, 10.806], [-3.68, 9.725, 11.253], [-6.177, 4.48, 11.644], [1.841, 7.061, 11.688], [-1.115, 8.544, 11.822], [-0.884, 1.886, 11.852], [-2.266, 5.829, 11.918], [-3.493, 3.177, 11.944], [3.807, 7.854, 12.709], [2.212, 4.967, 12.736], [1.102, 9.126, 12.772], [1.174, 2.508, 12.802], [-0.248, 6.502, 12.837], [-1.479, 3.865, 12.852], [-1.587, 10.538, 12.856], [-3.014, 7.792, 12.91], [-4.253, 5.166, 12.927], [-3.627, 9.821, 14.246], [1.762, 7.129, 14.259], [-6.252, 4.479, 14.323], [-0.884, 1.8, 14.324], [-0.918, 8.499, 14.331], [-4.94, 7.144, 14.364], [0.433, 4.493, 14.363], [-2.232, 5.832, 14.408], [-3.566, 3.143, 14.392], [3.78, 7.802, 15.759], [2.425, 5.156, 15.785], [1.107, 9.156, 15.799], [1.108, 2.452, 15.812], [-1.581, 10.497, 15.818], [-0.228, 6.517, 15.823], [-2.922, 7.851, 15.838], [-1.555, 3.807, 15.843], [-4.252, 5.137, 15.865], [-6.255, 4.476, 17.35], [-3.568, 3.141, 17.369], [-0.895, 1.796, 17.335], [-3.584, 9.839, 17.318], [-0.895, 8.502, 17.352], [1.779, 7.161, 17.321], [-4.918, 7.159, 17.354], [-2.233, 5.826, 17.374], [0.442, 4.485, 17.344], [3.782, 7.824, 18.826], [-1.569, 10.505, 18.838], [1.112, 9.166, 18.838], [2.448, 5.158, 18.827], [-2.904, 7.841, 18.85], [-0.226, 6.5, 18.84], [1.108, 2.478, 18.844], [-4.241, 5.16, 18.854], [-1.561, 3.818, 18.848], [1.779, 7.162, 20.329], [-3.567, 9.848, 20.343], [-0.893, 8.513, 20.343], [0.44, 4.502, 20.327], [-4.903, 7.172, 20.339], [-2.23, 5.833, 20.345], [-0.903, 1.814, 20.324], [-6.241, 4.481, 20.341], [-3.577, 3.16, 20.35]]}, "structure_relaxed_in_r2scan": {"lattice_angstrom": [[4.012, 8.024, 0.0], [-8.024, 4.012, 0.0], [4.683, 1.177, 37.5]], "species": ["V", "V", "V", "V", "V", "V", "V", "V", "V", "V", "V", "V", "V", "V", "V", "V", "V", "V", "V", "V", "V", "V", "V", "V", "V", "V", "V", "P", "P", "P", "P", "P", "P", "P", "In", "In", "In", "In", "In", "P", "P", "P", "P", "P", "Al", "Al", "Al", "Al", "Al", "P", "P", "P", "P", "P", "In", "In", "In", "In", "In", "P", "P", "P", "P", "P", "Al", "Al", "Al", "Al", "Al", "P", "P", "P", "P", "P", "In", "In", "In", "In", "In", "P", "P", "P", "P", "P", "Al", "Al", "Al", "Al", "Al", "P", "P", "P", "P", "P", "In", "In", "In", "In", "In", "P", "P", "P", "P", "P", "Al", "Al", "Al", "Al", "In", "Al", "P", "P", "P", "P", "P", "P", "V", "V", "V", "V", "V", "V", "V", "V", "V", "V", "V", "V", "V", "V", "V", "V", "V", "V", "V", "V", "V", "V", "V", "V", "V", "V", "V", "V", "V", "V", "V", "V", "V", "V", "V", "V", "V", "V", "V", "V", "V", "V", "V", "V", "V", "V", "V", "V", "V", "V", "V", "V", "V", "V"], "cartesian_positions_angstrom": [[0.439, 9.316, -15.778], [-3.566, 7.982, -15.766], [-2.235, 10.676, -15.78], [-0.881, 6.645, -15.78], [-2.229, 3.967, -15.792], [-4.897, 5.321, -15.772], [0.469, 2.646, -15.748], [3.121, 8.004, -15.748], [1.79, 5.317, -15.724], [-1.57, 8.651, -14.335], [-2.873, 5.968, -14.357], [-1.558, 1.974, -14.306], [-4.217, 10.009, -14.329], [-4.227, 3.289, -14.32], [-5.548, 7.322, -14.295], [-6.916, 4.662, -14.306], [-0.224, 4.628, -14.304], [1.118, 7.334, -14.272], [0.397, 9.318, -12.949], [-0.857, 6.633, -12.877], [-3.534, 7.998, -12.838], [0.467, 2.646, -12.857], [-2.21, 10.673, -12.873], [-4.884, 5.282, -12.778], [3.071, 8.072, -12.769], [-2.22, 3.868, -12.809], [1.784, 5.374, -12.589], [-4.131, 10.038, -11.858], [-2.845, 5.955, -11.882], [-4.258, 3.201, -11.769], [-0.27, 4.567, -11.775], [-5.532, 7.346, -11.734], [-6.973, 4.653, -11.745], [0.997, 7.484, -11.676], [-1.948, 1.92, -10.355], [-1.979, 9.56, -9.856], [1.932, 5.773, -9.749], [-6.022, 5.918, -9.61], [-2.029, 6.783, -9.599], [-3.872, 2.0, -8.431], [-0.172, 2.023, -8.366], [-4.014, 10.054, -8.286], [-0.054, 6.002, -8.21], [-3.988, 6.001, -8.169], [-0.032, 0.025, -7.016], [-3.994, 3.924, -7.02], [0.053, 8.078, -7.016], [-0.082, 3.982, -6.982], [-4.056, 8.063, -6.94], [-6.024, 4.007, -5.728], [1.945, 4.011, -5.688], [2.015, 8.03, -5.674], [-2.042, 4.001, -5.662], [-1.991, 8.035, -5.712], [-2.006, 10.03, -4.14], [-6.018, 6.018, -4.14], [2.006, 6.018, -4.14], [-2.006, 2.006, -4.14], [-2.006, 6.018, -4.14], [0.0, 10.03, -2.588], [-4.012, 6.018, -2.588], [-4.012, 10.03, -2.588], [0.0, 2.006, -2.588], [0.0, 6.018, -2.588], [-4.012, 4.012, -1.294], [-4.012, 8.024, -1.294], [0.0, 0.0, -1.294], [0.0, 4.012, -1.294], [0.0, 8.024, -1.294], [-6.018, 4.012, 0.0], [2.006, 4.012, 0.0], [2.006, 8.024, 0.0], [-2.006, 4.012, 0.0], [-2.006, 8.024, 0.0], [-2.006, 10.03, 1.552], [-6.018, 6.018, 1.552], [2.006, 6.018, 1.552], [-2.006, 2.006, 1.552], [-2.006, 6.018, 1.552], [0.0, 10.03, 3.104], [-4.012, 6.018, 3.104], [-4.012, 10.03, 3.104], [0.0, 2.006, 3.104], [0.0, 6.018, 3.104], [-4.012, 4.012, 4.398], [-4.012, 8.024, 4.398], [0.0, 0.0, 4.398], [0.0, 4.012, 4.398], [0.0, 8.024, 4.398], [-6.02, 3.99, 5.673], [2.023, 4.053, 5.712], [2.017, 7.992, 5.732], [-2.01, 4.049, 5.686], [-2.018, 7.949, 5.714], [-6.055, 6.012, 7.19], [-2.028, 9.98, 7.192], [-1.946, 2.042, 7.197], [-1.988, 5.977, 7.352], [2.021, 6.007, 7.372], [0.021, 9.879, 8.683], [-4.104, 5.852, 8.805], [0.018, 2.286, 8.788], [-3.9, 10.268, 8.885], [0.001, 5.88, 8.951], [-4.458, 3.811, 9.911], [0.053, 0.309, 10.018], [0.22, 7.939, 10.038], [0.289, 4.025, 10.562], [-4.841, 7.247, 10.826], [-3.678, 9.795, 11.263], [-6.146, 4.495, 11.635], [1.826, 7.086, 11.667], [-1.138, 8.602, 11.829], [-0.866, 1.993, 11.822], [-2.281, 5.87, 11.936], [-3.505, 3.217, 11.94], [3.797, 7.936, 12.67], [2.228, 5.026, 12.758], [1.107, 9.18, 12.801], [1.215, 2.55, 12.809], [-0.261, 6.553, 12.876], [-1.513, 3.913, 12.932], [-1.594, 10.572, 12.933], [-3.042, 7.848, 12.962], [-4.258, 5.209, 13.041], [-3.637, 9.861, 14.231], [1.746, 7.165, 14.239], [-6.25, 4.5, 14.311], [-0.874, 1.843, 14.305], [-0.924, 8.532, 14.344], [-4.945, 7.18, 14.355], [0.429, 4.528, 14.331], [-2.228, 5.862, 14.445], [-3.559, 3.162, 14.421], [3.785, 7.83, 15.703], [2.422, 5.185, 15.744], [1.11, 9.174, 15.774], [1.112, 2.467, 15.772], [-1.563, 10.509, 15.803], [-0.233, 6.538, 15.792], [-2.924, 7.875, 15.816], [-1.549, 3.822, 15.837], [-4.246, 5.149, 15.875], [-6.242, 4.478, 17.286], [-3.557, 3.14, 17.343], [-0.874, 1.799, 17.268], [-3.578, 9.847, 17.269], [-0.89, 8.515, 17.323], [1.788, 7.168, 17.247], [-4.912, 7.174, 17.335], [-2.227, 5.838, 17.35], [0.454, 4.49, 17.301], [3.8, 7.818, 18.728], [-1.556, 10.511, 18.773], [1.125, 9.158, 18.76], [2.453, 5.168, 18.75], [-2.888, 7.839, 18.788], [-0.22, 6.503, 18.766], [1.118, 2.472, 18.756], [-4.23, 5.146, 18.792], [-1.549, 3.822, 18.774], [1.786, 7.156, 20.205], [-3.548, 9.837, 20.23], [-0.882, 8.506, 20.249], [0.451, 4.49, 20.225], [-4.899, 7.165, 20.218], [-2.218, 5.834, 20.249], [-0.881, 1.806, 20.18], [-6.23, 4.476, 20.242], [-3.564, 3.15, 20.261]]}}, {"contact_face": "(110)", "contact_strains_percent": [4.2, -1.8], "area_angstrom2": 96.6, "formula": "Al24In24P56V97", "electron_barrier_eV": 1.25, "hole_barrier_eV": 0.99, "interface_energy_J_per_m2": -0.28, "rough_electron_barriers_at_the_semiconductors_upper_and_lower_faces_from_the_field_in_its_middle_eV": [1.03, 1.46], "k_mesh": [4, 2, 1], "largest_force_eV_per_angstrom": 0.091, "relaxation_settled": true, "thickest_mixed_layer_angstrom": 2.3, "contact_atoms": 97, "contact_atoms_over_3.6_angstrom_from_the_semiconductors": 48, "structure_from_the_learned_potential": {"lattice_angstrom": [[-8.024, 0.0, 0.0], [-4.012, -12.035, 0.0], [5.654, 5.741, 37.657]], "species": ["V", "V", "V", "V", "V", "V", "V", "V", "V", "V", "V", "V", "V", "V", "V", "P", "P", "P", "V", "P", "P", "V", "V", "P", "V", "V", "V", "V", "V", "V", "P", "In", "In", "In", "In", "In", "In", "P", "P", "P", "P", "P", "P", "Al", "Al", "Al", "Al", "Al", "Al", "P", "P", "P", "P", "P", "P", "In", "In", "In", "In", "In", "In", "P", "P", "P", "P", "P", "P", "Al", "Al", "Al", "Al", "Al", "Al", "P", "P", "P", "P", "P", "P", "In", "In", "In", "In", "In", "In", "P", "P", "P", "P", "P", "P", "Al", "Al", "Al", "Al", "Al", "Al", "P", "P", "P", "P", "P", "P", "In", "In", "In", "In", "In", "In", "P", "P", "P", "P", "P", "P", "Al", "Al", "Al", "Al", "Al", "Al", "P", "V", "P", "P", "V", "V", "V", "V", "V", "V", "V", "V", "V", "V", "P", "V", "V", "P", "P", "P", "V", "V", "V", "V", "V", "V", "V", "V", "V", "V", "V", "V", "V", "V", "V", "V", "V", "V", "V", "V", "V", "V", "V", "V", "V", "V", "V", "V", "V", "V", "V", "V", "V", "V", "V", "V", "V", "V", "V", "V", "V", "V", "V", "V", "V", "V", "V", "V", "V", "V", "V", "V", "V", "V", "V", "V", "V", "V", "V", "V"], "cartesian_positions_angstrom": [[-3.082, -5.815, -14.842], [-9.147, -4.193, -14.819], [-9.44, -10.565, -14.697], [-6.573, -11.323, -14.616], [-6.064, -4.985, -14.662], [-10.24, -8.228, -14.594], [-1.952, -1.815, -14.47], [-8.18, -6.545, -14.554], [-6.993, -2.645, -14.434], [-4.366, -9.887, -14.491], [-7.296, -8.894, -14.48], [-7.817, -0.252, -14.381], [-3.997, -3.47, -14.442], [-5.093, -7.427, -14.4], [-4.786, -0.893, -13.996], [-4.425, -5.434, -12.92], [-7.8, -4.605, -12.932], [-8.007, -10.728, -12.756], [-9.924, -6.11, -12.766], [-3.48, -8.555, -12.58], [-3.352, -2.235, -12.464], [-10.46, -10.764, -12.55], [-0.764, -2.499, -12.521], [-6.778, -1.159, -12.436], [-5.817, -9.414, -12.489], [-6.569, -6.584, -12.532], [-8.908, -8.462, -12.406], [-5.634, -3.353, -12.323], [-2.167, -0.128, -12.269], [-4.711, -0.617, -11.423], [-7.048, -8.146, -10.931], [-9.99, -6.03, -10.037], [-1.849, -1.59, -9.912], [-6.01, -10.437, -9.845], [-9.956, -10.412, -9.83], [-6.1, -5.673, -9.861], [-6.084, -2.568, -9.73], [-3.947, -1.925, -8.399], [-4.002, -6.01, -8.391], [-3.977, -10.032, -8.304], [-8.02, -2.002, -8.195], [-7.991, -10.081, -8.222], [-8.101, -5.963, -8.256], [-4.002, -3.996, -7.084], [-4.014, -7.995, -7.04], [-8.016, -8.008, -7.021], [-3.963, -11.995, -6.953], [-3.988, -0.017, -6.951], [-8.085, -4.017, -6.927], [-10.032, -8.022, -5.712], [-2.067, -4.003, -5.674], [-6.01, -8.02, -5.71], [-6.007, -4.006, -5.722], [-9.998, -12.045, -5.661], [-5.982, -12.042, -5.676], [-10.03, -10.03, -4.14], [-2.006, -6.018, -4.14], [-6.018, -10.03, -4.14], [-6.018, -6.018, -4.14], [-6.018, -2.006, -4.14], [-2.006, -2.006, -4.14], [-8.024, -10.03, -2.588], [-8.024, -6.018, -2.588], [-4.012, -10.03, -2.588], [-4.012, -6.018, -2.588], [-4.012, -2.006, -2.588], [-8.024, -2.006, -2.588], [-8.024, -8.024, -1.294], [-8.024, -4.012, -1.294], [-4.012, -8.024, -1.294], [-4.012, -4.012, -1.294], [-8.024, -12.035, -1.294], [0.0, 0.0, -1.294], [-10.03, -8.024, 0.0], [-2.006, -4.012, 0.0], [-6.018, -8.024, 0.0], [-6.018, -4.012, 0.0], [-10.03, -12.035, 0.0], [-6.018, -12.035, 0.0], [-10.03, -10.03, 1.552], [-2.006, -6.018, 1.552], [-6.018, -10.03, 1.552], [-6.018, -6.018, 1.552], [-6.018, -2.006, 1.552], [-2.006, -2.006, 1.552], [-8.024, -10.03, 3.104], [-8.024, -6.018, 3.104], [-4.012, -10.03, 3.104], [-4.012, -6.018, 3.104], [-4.012, -2.006, 3.104], [-8.024, -2.006, 3.104], [-8.024, -8.024, 4.398], [-8.024, -4.012, 4.398], [-4.012, -8.024, 4.398], [-4.012, -4.012, 4.398], [-8.024, -12.035, 4.398], [0.0, 0.0, 4.398], [-10.024, -8.077, 5.731], [-2.001, -4.059, 5.707], [-6.025, -8.024, 5.661], [-6.026, -4.012, 5.621], [-10.014, -11.899, 5.695], [-6.026, -12.07, 5.75], [-5.992, -1.943, 7.05], [-6.071, -5.988, 7.174], [-6.044, -10.0, 7.251], [-2.044, -6.073, 7.285], [-1.935, -2.086, 7.307], [-10.047, -9.997, 7.461], [-4.13, -2.512, 8.698], [-4.126, -6.198, 8.728], [-8.015, -5.961, 8.793], [-7.805, -2.002, 8.778], [-4.13, -10.084, 8.92], [-7.952, -9.916, 8.931], [-7.683, -4.035, 10.121], [-4.65, -8.069, 10.16], [-0.3, -0.103, 10.18], [-7.894, -7.877, 10.213], [-4.048, -4.407, 10.283], [-3.229, -1.146, 10.362], [-9.646, -11.955, 10.625], [-5.746, -2.253, 10.759], [-10.365, -7.345, 11.017], [-1.797, -3.158, 11.029], [-7.525, -10.544, 11.226], [-6.279, -8.076, 12.377], [-1.755, -0.788, 12.442], [-5.578, -4.596, 12.456], [-2.079, -5.271, 12.472], [-3.42, -9.156, 12.489], [-11.203, -11.959, 12.56], [-4.092, -6.775, 12.56], [-4.394, -0.591, 12.553], [-3.514, -2.967, 12.614], [-5.434, -10.412, 12.528], [-8.236, -3.485, 12.68], [-9.011, -8.022, 12.728], [-9.334, -10.422, 12.743], [-7.55, -5.956, 12.899], [-6.166, -2.209, 13.059], [-7.324, -10.46, 14.216], [-5.073, -8.808, 14.522], [-6.841, -4.085, 14.688], [-5.833, -6.425, 14.654], [-3.81, -4.921, 14.686], [-1.816, -3.248, 14.678], [-4.524, -11.276, 14.617], [-5.613, -0.096, 14.651], [-2.899, -7.257, 14.696], [-7.838, -1.633, 14.729], [-2.718, -0.889, 14.704], [-8.94, -5.624, 14.775], [-10.25, -9.639, 14.737], [-7.918, -7.992, 14.769], [-4.711, -2.556, 14.836], [-9.592, -7.67, 16.834], [-3.735, -9.261, 16.763], [-5.907, -10.852, 16.641], [-8.3, -3.64, 16.814], [-2.4, -5.275, 16.86], [-4.487, -6.869, 16.819], [-6.613, -8.453, 16.719], [-8.78, -10.045, 16.695], [-10.987, -11.668, 16.737], [-1.125, -1.217, 16.798], [-3.216, -2.88, 16.828], [-5.36, -4.494, 16.833], [-7.453, -6.064, 16.85], [-4.049, -0.42, 16.722], [-6.19, -2.056, 16.832], [-3.088, -7.279, 18.971], [-5.204, -8.847, 18.893], [-7.346, -10.438, 18.794], [-1.719, -3.237, 18.912], [-3.877, -4.882, 18.958], [-6.01, -6.479, 18.95], [-8.157, -8.057, 18.906], [-10.294, -9.643, 18.888], [-4.417, -11.245, 18.847], [-2.53, -0.824, 18.834], [-4.684, -2.46, 18.89], [-6.82, -4.07, 18.939], [-8.961, -5.667, 18.952], [-5.484, -0.024, 18.824], [-7.617, -1.647, 18.885], [-4.587, -6.873, 21.153], [-6.718, -8.453, 21.034], [-8.906, -10.016, 20.906], [-3.13, -2.854, 20.975], [-5.387, -4.481, 21.014], [-7.487, -6.108, 21.036], [-9.701, -7.642, 21.134], [-3.787, -9.232, 21.102], [-5.887, -10.839, 20.889], [-3.937, -0.456, 20.856], [-6.126, -2.076, 20.994], [-8.257, -3.638, 21.041], [-2.391, -5.268, 21.008], [-10.963, -11.668, 20.904], [-1.015, -1.22, 20.999]]}, "structure_relaxed_in_r2scan": {"lattice_angstrom": [[-8.024, 0.0, 0.0], [-4.012, -12.035, 0.0], [5.637, 5.737, 37.559]], "species": ["V", "V", "V", "V", "V", "V", "V", "V", "V", "V", "V", "V", "V", "V", "V", "P", "P", "P", "V", "P", "P", "V", "V", "P", "V", "V", "V", "V", "V", "V", "P", "In", "In", "In", "In", "In", "In", "P", "P", "P", "P", "P", "P", "Al", "Al", "Al", "Al", "Al", "Al", "P", "P", "P", "P", "P", "P", "In", "In", "In", "In", "In", "In", "P", "P", "P", "P", "P", "P", "Al", "Al", "Al", "Al", "Al", "Al", "P", "P", "P", "P", "P", "P", "In", "In", "In", "In", "In", "In", "P", "P", "P", "P", "P", "P", "Al", "Al", "Al", "Al", "Al", "Al", "P", "P", "P", "P", "P", "P", "In", "In", "In", "In", "In", "In", "P", "P", "P", "P", "P", "P", "Al", "Al", "Al", "Al", "Al", "Al", "P", "V", "P", "P", "V", "V", "V", "V", "V", "V", "V", "V", "V", "V", "P", "V", "V", "P", "P", "P", "V", "V", "V", "V", "V", "V", "V", "V", "V", "V", "V", "V", "V", "V", "V", "V", "V", "V", "V", "V", "V", "V", "V", "V", "V", "V", "V", "V", "V", "V", "V", "V", "V", "V", "V", "V", "V", "V", "V", "V", "V", "V", "V", "V", "V", "V", "V", "V", "V", "V", "V", "V", "V", "V", "V", "V", "V", "V", "V", "V"], "cartesian_positions_angstrom": [[-3.087, -5.804, -14.848], [-9.14, -4.156, -14.831], [-9.42, -10.55, -14.7], [-6.554, -11.316, -14.578], [-6.043, -4.946, -14.646], [-10.261, -8.236, -14.575], [-1.937, -1.772, -14.426], [-8.162, -6.535, -14.566], [-6.986, -2.625, -14.403], [-4.364, -9.885, -14.483], [-7.303, -8.897, -14.483], [-7.772, -0.248, -14.384], [-3.982, -3.453, -14.385], [-5.112, -7.429, -14.389], [-4.778, -0.885, -13.991], [-4.4, -5.441, -12.884], [-7.8, -4.622, -12.921], [-8.012, -10.72, -12.764], [-9.946, -6.092, -12.825], [-3.497, -8.583, -12.563], [-3.357, -2.217, -12.415], [-10.428, -10.788, -12.501], [-0.81, -2.509, -12.551], [-6.808, -1.143, -12.414], [-5.872, -9.398, -12.494], [-6.541, -6.598, -12.551], [-8.909, -8.474, -12.392], [-5.624, -3.315, -12.303], [-2.154, -0.1, -12.226], [-4.744, -0.577, -11.376], [-7.085, -8.113, -10.914], [-9.964, -6.086, -10.056], [-1.908, -1.532, -9.864], [-5.999, -10.409, -9.836], [-9.939, -10.399, -9.797], [-6.069, -5.642, -9.875], [-6.081, -2.578, -9.697], [-3.96, -1.954, -8.351], [-3.983, -6.027, -8.413], [-3.967, -10.02, -8.312], [-8.039, -2.009, -8.218], [-7.971, -10.072, -8.202], [-8.077, -5.972, -8.281], [-3.998, -4.041, -7.069], [-4.003, -7.993, -7.036], [-8.001, -7.999, -7.006], [-3.967, -11.992, -6.971], [-3.995, -0.014, -6.938], [-8.091, -4.031, -6.939], [-10.023, -8.018, -5.707], [-2.062, -4.007, -5.669], [-5.997, -8.017, -5.7], [-6.014, -4.006, -5.724], [-10.011, -12.044, -5.661], [-5.982, -12.042, -5.676], [-10.03, -10.03, -4.14], [-2.006, -6.018, -4.14], [-6.018, -10.03, -4.14], [-6.018, -6.018, -4.14], [-6.018, -2.006, -4.14], [-2.006, -2.006, -4.14], [-8.024, -10.03, -2.588], [-8.024, -6.018, -2.588], [-4.012, -10.03, -2.588], [-4.012, -6.018, -2.588], [-4.012, -2.006, -2.588], [-8.024, -2.006, -2.588], [-8.024, -8.024, -1.294], [-8.024, -4.012, -1.294], [-4.012, -8.024, -1.294], [-4.012, -4.012, -1.294], [-8.024, -12.035, -1.294], [0.0, 0.0, -1.294], [-10.03, -8.024, 0.0], [-2.006, -4.012, 0.0], [-6.018, -8.024, 0.0], [-6.018, -4.012, 0.0], [-10.03, -12.035, 0.0], [-6.018, -12.035, 0.0], [-10.03, -10.03, 1.552], [-2.006, -6.018, 1.552], [-6.018, -10.03, 1.552], [-6.018, -6.018, 1.552], [-6.018, -2.006, 1.552], [-2.006, -2.006, 1.552], [-8.024, -10.03, 3.104], [-8.024, -6.018, 3.104], [-4.012, -10.03, 3.104], [-4.012, -6.018, 3.104], [-4.012, -2.006, 3.104], [-8.024, -2.006, 3.104], [-8.024, -8.024, 4.398], [-8.024, -4.012, 4.398], [-4.012, -8.024, 4.398], [-4.012, -4.012, 4.398], [-8.024, -12.035, 4.398], [0.0, 0.0, 4.398], [-10.024, -8.072, 5.74], [-2.0, -4.061, 5.716], [-6.023, -8.026, 5.676], [-6.026, -3.99, 5.647], [-10.018, -11.916, 5.71], [-6.023, -12.062, 5.765], [-5.993, -1.937, 7.11], [-6.072, -5.985, 7.175], [-6.002, -9.996, 7.273], [-2.035, -6.07, 7.291], [-1.927, -2.09, 7.296], [-10.043, -10.001, 7.449], [-4.102, -2.479, 8.736], [-4.122, -6.181, 8.729], [-8.009, -5.972, 8.818], [-7.835, -2.029, 8.825], [-4.1, -10.085, 8.955], [-7.943, -9.955, 8.921], [-7.616, -4.066, 10.174], [-4.653, -8.047, 10.158], [-0.245, -0.107, 10.225], [-7.851, -7.897, 10.204], [-4.104, -4.4, 10.286], [-3.232, -1.118, 10.405], [-9.662, -11.844, 10.751], [-5.732, -2.213, 10.838], [-10.398, -7.318, 11.087], [-1.798, -3.18, 11.06], [-7.491, -10.486, 11.281], [-6.316, -8.136, 12.381], [-1.771, -0.774, 12.475], [-5.641, -4.485, 12.436], [-2.142, -5.269, 12.527], [-3.45, -9.116, 12.515], [-11.225, -11.976, 12.662], [-4.203, -6.728, 12.57], [-4.366, -0.611, 12.64], [-3.541, -2.945, 12.641], [-5.436, -10.417, 12.571], [-8.276, -3.444, 12.75], [-8.987, -8.018, 12.747], [-9.336, -10.43, 12.757], [-7.551, -5.924, 12.882], [-6.204, -2.163, 13.13], [-7.327, -10.463, 14.247], [-5.082, -8.804, 14.52], [-6.877, -4.054, 14.708], [-5.868, -6.411, 14.662], [-3.849, -4.916, 14.714], [-1.847, -3.243, 14.724], [-4.551, -11.246, 14.678], [-5.637, -0.082, 14.7], [-2.944, -7.226, 14.691], [-7.882, -1.609, 14.764], [-2.728, -0.871, 14.778], [-8.959, -5.611, 14.776], [-10.256, -9.631, 14.743], [-7.925, -7.998, 14.773], [-4.739, -2.536, 14.885], [-9.598, -7.653, 16.829], [-3.717, -9.232, 16.766], [-5.894, -10.826, 16.635], [-8.326, -3.658, 16.83], [-2.41, -5.293, 16.853], [-4.503, -6.867, 16.791], [-6.647, -8.436, 16.677], [-8.802, -10.024, 16.676], [-11.01, -11.632, 16.779], [-1.136, -1.208, 16.834], [-3.238, -2.891, 16.836], [-5.384, -4.516, 16.814], [-7.468, -6.071, 16.815], [-4.09, -0.399, 16.741], [-6.209, -2.056, 16.864], [-3.106, -7.276, 18.96], [-5.213, -8.805, 18.847], [-7.335, -10.401, 18.712], [-1.71, -3.267, 18.878], [-3.881, -4.904, 18.907], [-6.024, -6.489, 18.926], [-8.166, -8.046, 18.898], [-10.293, -9.593, 18.884], [-4.39, -11.204, 18.832], [-2.524, -0.81, 18.808], [-4.681, -2.491, 18.878], [-6.822, -4.099, 18.917], [-8.976, -5.677, 18.926], [-5.469, -0.016, 18.805], [-7.602, -1.647, 18.89], [-4.615, -6.868, 21.094], [-6.716, -8.442, 20.966], [-8.903, -10.0, 20.831], [-3.13, -2.868, 20.914], [-5.385, -4.502, 20.965], [-7.489, -6.096, 21.002], [-9.714, -7.633, 21.121], [-3.782, -9.218, 21.061], [-5.863, -10.819, 20.804], [-3.899, -0.449, 20.791], [-6.106, -2.103, 20.925], [-8.253, -3.655, 20.986], [-2.388, -5.281, 20.947], [-10.964, -11.629, 20.853], [-1.003, -1.201, 20.941]]}}, {"contact_face": "(310)", "contact_strains_percent": [0.3, -4.9], "area_angstrom2": 80.5, "formula": "Al20In20P47V76", "electron_barrier_eV": 1.01, "hole_barrier_eV": 1.22, "interface_energy_J_per_m2": -0.38, "rough_electron_barriers_at_the_semiconductors_upper_and_lower_faces_from_the_field_in_its_middle_eV": [0.93, 1.1], "k_mesh": [4, 4, 1], "largest_force_eV_per_angstrom": 0.053, "relaxation_settled": true, "thickest_mixed_layer_angstrom": 2.0, "contact_atoms": 76, "contact_atoms_over_3.6_angstrom_from_the_semiconductors": 36, "structure_from_the_learned_potential": {"lattice_angstrom": [[4.012, 8.024, 0.0], [-8.024, 4.012, 0.0], [2.737, 2.79, 36.162]], "species": ["V", "V", "V", "V", "V", "V", "V", "V", "V", "V", "V", "V", "V", "V", "V", "V", "V", "V", "V", "V", "V", "V", "V", "V", "P", "P", "P", "P", "P", "P", "P", "In", "In", "In", "In", "In", "P", "P", "P", "P", "P", "Al", "Al", "Al", "Al", "Al", "P", "P", "P", "P", "P", "In", "In", "In", "In", "In", "P", "P", "P", "P", "P", "Al", "Al", "Al", "Al", "Al", "P", "P", "P", "P", "P", "In", "In", "In", "In", "In", "P", "P", "P", "P", "P", "Al", "Al", "Al", "Al", "Al", "P", "P", "P", "P", "P", "In", "In", "In", "In", "In", "P", "P", "P", "P", "P", "Al", "Al", "Al", "Al", "Al", "V", "P", "P", "V", "V", "V", "V", "V", "P", "V", "V", "V", "V", "P", "P", "V", "V", "V", "V", "V", "V", "V", "V", "V", "V", "V", "V", "V", "V", "V", "V", "V", "V", "V", "V", "V", "V", "V", "V", "V", "V", "V", "V", "V", "V", "V", "V", "V", "V", "V", "V", "V", "V", "V", "V", "V", "V"], "cartesian_positions_angstrom": [[-4.99, 6.303, -15.588], [-3.661, 8.982, -15.575], [-6.333, 3.622, -15.563], [-1.671, 2.965, -15.525], [0.996, 8.309, -15.516], [-0.333, 5.632, -15.512], [-0.812, 0.832, -14.578], [0.536, 3.528, -14.576], [-2.786, 6.89, -14.573], [-4.107, 4.218, -14.546], [1.853, 6.205, -14.536], [-1.443, 9.552, -14.52], [-6.542, 5.389, -13.751], [-5.212, 8.065, -13.726], [-3.871, 10.744, -13.707], [-3.2, 2.076, -13.6], [-0.514, 7.398, -13.594], [-1.847, 4.773, -13.565], [-0.946, 2.524, -12.604], [-3.017, 8.742, -12.581], [-4.403, 6.005, -12.585], [0.371, 5.217, -12.472], [-5.697, 3.369, -12.386], [1.72, 7.973, -12.369], [0.026, 0.424, -12.2], [2.694, 5.761, -12.196], [1.385, 3.094, -12.171], [-3.439, 3.892, -12.144], [-0.714, 9.17, -12.139], [-2.176, 6.65, -12.13], [-1.329, 4.14, -11.031], [-5.975, 5.428, -10.061], [-2.001, 1.579, -9.93], [-2.062, 10.366, -9.83], [1.889, 6.636, -9.801], [-2.02, 6.146, -9.558], [0.07, 1.926, -8.4], [-4.0, 2.014, -8.323], [-4.096, 10.039, -8.324], [-4.14, 6.018, -8.274], [0.044, 6.072, -8.151], [0.028, 3.933, -7.049], [-4.077, 8.047, -7.01], [-3.984, 12.04, -6.992], [-3.977, 3.996, -6.992], [-0.008, 8.101, -6.92], [-5.989, 4.002, -5.692], [1.983, 4.006, -5.69], [2.029, 8.038, -5.679], [-1.966, 4.0, -5.717], [-2.056, 8.032, -5.702], [-2.006, 10.03, -4.14], [-6.018, 6.018, -4.14], [2.006, 6.018, -4.14], [-2.006, 2.006, -4.14], [-2.006, 6.018, -4.14], [0.0, 10.03, -2.588], [-4.012, 6.018, -2.588], [-4.012, 10.03, -2.588], [0.0, 2.006, -2.588], [0.0, 6.018, -2.588], [-4.012, 4.012, -1.294], [-4.012, 8.024, -1.294], [0.0, 0.0, -1.294], [0.0, 4.012, -1.294], [0.0, 8.024, -1.294], [-6.018, 4.012, 0.0], [2.006, 4.012, 0.0], [2.006, 8.024, 0.0], [-2.006, 4.012, 0.0], [-2.006, 8.024, 0.0], [-2.006, 10.03, 1.552], [-6.018, 6.018, 1.552], [2.006, 6.018, 1.552], [-2.006, 2.006, 1.552], [-2.006, 6.018, 1.552], [0.0, 10.03, 3.104], [-4.012, 6.018, 3.104], [-4.012, 10.03, 3.104], [0.0, 2.006, 3.104], [0.0, 6.018, 3.104], [-4.012, 4.012, 4.398], [-4.012, 8.024, 4.398], [0.0, 0.0, 4.398], [0.0, 4.012, 4.398], [0.0, 8.024, 4.398], [-6.006, 4.026, 5.72], [2.017, 4.05, 5.692], [2.003, 7.968, 5.741], [-2.016, 4.035, 5.648], [-2.013, 7.996, 5.694], [-2.016, 2.039, 7.163], [-5.938, 6.082, 7.256], [-1.972, 5.986, 7.263], [-2.025, 10.006, 7.243], [1.928, 5.971, 7.38], [-0.008, 2.081, 8.642], [-3.963, 2.005, 8.816], [-4.004, 9.784, 8.892], [-3.953, 5.943, 8.902], [-0.091, 5.85, 8.923], [-7.506, 3.98, 9.559], [-0.243, 7.97, 9.861], [-4.914, 3.868, 9.907], [-3.137, 7.91, 10.215], [0.269, 2.598, 10.952], [-3.746, 5.604, 11.314], [1.407, 5.411, 11.317], [2.99, 8.356, 11.358], [-4.357, 10.097, 11.586], [-1.151, 6.484, 11.677], [0.31, 9.849, 11.731], [-5.487, 7.432, 11.904], [-6.448, 4.484, 11.943], [-2.193, 4.085, 12.089], [1.176, 7.385, 12.597], [-3.377, 8.002, 12.808], [-1.435, 1.998, 12.842], [-0.034, 4.53, 12.882], [-2.29, 10.442, 13.012], [-4.865, 5.616, 13.336], [-4.041, 3.334, 13.537], [3.547, 7.802, 13.68], [-1.11, 8.501, 13.674], [2.179, 5.226, 13.737], [0.881, 2.484, 13.765], [-2.501, 5.873, 13.784], [1.03, 9.141, 14.604], [-0.266, 6.421, 14.672], [-1.666, 3.748, 14.702], [-6.355, 4.348, 14.758], [-3.684, 9.722, 14.795], [-4.989, 7.245, 14.942], [-4.101, 5.007, 15.701], [-2.696, 7.667, 15.737], [0.569, 4.315, 15.724], [-1.408, 10.297, 15.643], [1.915, 6.999, 15.631], [-0.738, 1.613, 15.654], [-1.856, 5.528, 16.679], [-0.493, 8.226, 16.622], [-5.218, 8.914, 16.765], [-3.208, 2.874, 16.608], [-3.88, 11.53, 16.698], [-6.558, 6.209, 16.745], [0.362, 6.112, 17.668], [1.711, 8.78, 17.623], [-2.938, 9.429, 17.667], [-0.984, 3.409, 17.666], [-5.646, 4.08, 17.638], [-4.298, 6.756, 17.706], [2.592, 6.663, 18.644], [-0.086, 1.303, 18.65], [-0.712, 10.002, 18.615], [1.237, 3.979, 18.668], [-3.407, 4.637, 18.65], [-2.052, 7.318, 18.652], [-3.192, 11.221, 19.615], [-5.875, 5.868, 19.636], [-2.503, 2.526, 19.646], [-4.529, 8.545, 19.624], [-1.173, 5.202, 19.666], [0.176, 7.892, 19.636]]}, "structure_relaxed_in_r2scan": {"lattice_angstrom": [[4.012, 8.024, 0.0], [-8.024, 4.012, 0.0], [2.6, 2.845, 36.096]], "species": ["V", "V", "V", "V", "V", "V", "V", "V", "V", "V", "V", "V", "V", "V", "V", "V", "V", "V", "V", "V", "V", "V", "V", "V", "P", "P", "P", "P", "P", "P", "P", "In", "In", "In", "In", "In", "P", "P", "P", "P", "P", "Al", "Al", "Al", "Al", "Al", "P", "P", "P", "P", "P", "In", "In", "In", "In", "In", "P", "P", "P", "P", "P", "Al", "Al", "Al", "Al", "Al", "P", "P", "P", "P", "P", "In", "In", "In", "In", "In", "P", "P", "P", "P", "P", "Al", "Al", "Al", "Al", "Al", "P", "P", "P", "P", "P", "In", "In", "In", "In", "In", "P", "P", "P", "P", "P", "Al", "Al", "Al", "Al", "Al", "V", "P", "P", "V", "V", "V", "V", "V", "P", "V", "V", "V", "V", "P", "P", "V", "V", "V", "V", "V", "V", "V", "V", "V", "V", "V", "V", "V", "V", "V", "V", "V", "V", "V", "V", "V", "V", "V", "V", "V", "V", "V", "V", "V", "V", "V", "V", "V", "V", "V", "V", "V", "V", "V", "V", "V", "V"], "cartesian_positions_angstrom": [[-4.976, 6.306, -15.573], [-3.64, 8.987, -15.566], [-6.313, 3.612, -15.55], [-1.652, 2.942, -15.511], [1.009, 8.308, -15.501], [-0.335, 5.623, -15.51], [-0.811, 0.826, -14.548], [0.523, 3.524, -14.579], [-2.792, 6.9, -14.58], [-4.116, 4.217, -14.534], [1.84, 6.207, -14.536], [-1.45, 9.572, -14.483], [-6.552, 5.413, -13.716], [-5.229, 8.087, -13.723], [-3.883, 10.742, -13.676], [-3.206, 2.091, -13.564], [-0.534, 7.418, -13.598], [-1.876, 4.774, -13.588], [-0.947, 2.509, -12.6], [-3.076, 8.777, -12.575], [-4.448, 6.058, -12.625], [0.289, 5.272, -12.494], [-5.723, 3.384, -12.359], [1.676, 8.001, -12.388], [-0.006, 0.43, -12.148], [2.622, 5.78, -12.142], [1.362, 3.157, -12.104], [-3.505, 3.968, -12.097], [-0.742, 9.17, -12.069], [-2.196, 6.671, -12.129], [-1.545, 4.083, -11.02], [-5.987, 5.438, -10.079], [-2.011, 1.568, -9.932], [-2.022, 10.387, -9.803], [1.944, 6.661, -9.764], [-2.017, 6.182, -9.544], [0.065, 1.914, -8.404], [-3.984, 2.007, -8.304], [-4.061, 10.026, -8.313], [-4.148, 6.01, -8.281], [0.062, 6.058, -8.179], [0.027, 3.92, -7.057], [-4.074, 8.028, -7.004], [-3.974, 12.033, -6.992], [-3.968, 3.996, -6.987], [-0.002, 8.083, -6.926], [-5.984, 4.005, -5.687], [1.979, 4.008, -5.69], [2.034, 8.032, -5.68], [-1.961, 4.005, -5.711], [-2.048, 8.028, -5.701], [-2.006, 10.03, -4.14], [-6.018, 6.018, -4.14], [2.006, 6.018, -4.14], [-2.006, 2.006, -4.14], [-2.006, 6.018, -4.14], [0.0, 10.03, -2.588], [-4.012, 6.018, -2.588], [-4.012, 10.03, -2.588], [0.0, 2.006, -2.588], [0.0, 6.018, -2.588], [-4.012, 4.012, -1.294], [-4.012, 8.024, -1.294], [0.0, 0.0, -1.294], [0.0, 4.012, -1.294], [0.0, 8.024, -1.294], [-6.018, 4.012, 0.0], [2.006, 4.012, 0.0], [2.006, 8.024, 0.0], [-2.006, 4.012, 0.0], [-2.006, 8.024, 0.0], [-2.006, 10.03, 1.552], [-6.018, 6.018, 1.552], [2.006, 6.018, 1.552], [-2.006, 2.006, 1.552], [-2.006, 6.018, 1.552], [0.0, 10.03, 3.104], [-4.012, 6.018, 3.104], [-4.012, 10.03, 3.104], [0.0, 2.006, 3.104], [0.0, 6.018, 3.104], [-4.012, 4.012, 4.398], [-4.012, 8.024, 4.398], [0.0, 0.0, 4.398], [0.0, 4.012, 4.398], [0.0, 8.024, 4.398], [-6.004, 4.01, 5.725], [2.024, 4.03, 5.679], [2.007, 7.98, 5.732], [-2.019, 4.031, 5.654], [-2.006, 7.988, 5.702], [-2.025, 2.037, 7.179], [-5.922, 6.069, 7.252], [-1.945, 5.972, 7.282], [-1.984, 9.985, 7.257], [1.972, 5.964, 7.34], [0.004, 2.049, 8.639], [-3.944, 2.006, 8.887], [-3.979, 9.777, 8.902], [-3.94, 5.955, 8.918], [-0.009, 5.843, 8.888], [-7.507, 3.965, 9.558], [-0.203, 7.924, 9.882], [-4.904, 3.91, 9.908], [-3.063, 7.938, 10.251], [0.286, 2.632, 10.93], [-3.75, 5.648, 11.345], [1.409, 5.411, 11.331], [3.034, 8.396, 11.38], [-4.358, 10.11, 11.611], [-1.184, 6.49, 11.735], [0.407, 9.854, 11.683], [-5.474, 7.429, 11.933], [-6.478, 4.516, 11.961], [-2.17, 4.118, 12.069], [1.194, 7.393, 12.616], [-3.334, 8.036, 12.812], [-1.422, 2.031, 12.854], [-0.026, 4.533, 12.92], [-2.266, 10.445, 12.99], [-4.874, 5.583, 13.353], [-3.996, 3.315, 13.565], [3.56, 7.823, 13.698], [-1.061, 8.506, 13.674], [2.187, 5.245, 13.758], [0.894, 2.496, 13.786], [-2.506, 5.861, 13.802], [1.042, 9.145, 14.62], [-0.269, 6.429, 14.704], [-1.65, 3.747, 14.709], [-6.344, 4.335, 14.761], [-3.672, 9.738, 14.788], [-4.955, 7.242, 14.93], [-4.085, 4.991, 15.688], [-2.69, 7.657, 15.737], [0.593, 4.312, 15.707], [-1.4, 10.312, 15.626], [1.919, 7.011, 15.631], [-0.73, 1.614, 15.654], [-1.85, 5.52, 16.689], [-0.515, 8.24, 16.61], [-5.214, 8.906, 16.736], [-3.2, 2.878, 16.621], [-3.908, 11.534, 16.674], [-6.574, 6.212, 16.77], [0.319, 6.126, 17.644], [1.655, 8.792, 17.597], [-2.999, 9.453, 17.63], [-1.0, 3.422, 17.651], [-5.688, 4.103, 17.618], [-4.327, 6.752, 17.688], [2.504, 6.668, 18.612], [-0.182, 1.329, 18.647], [-0.799, 10.047, 18.594], [1.177, 4.005, 18.66], [-3.475, 4.664, 18.63], [-2.13, 7.347, 18.631], [-3.31, 11.269, 19.56], [-5.985, 5.908, 19.619], [-2.62, 2.576, 19.621], [-4.628, 8.565, 19.602], [-1.272, 5.251, 19.648], [0.054, 7.927, 19.585]]}}, {"contact_face": "(110)", "contact_strains_percent": [6.3, 0.3], "area_angstrom2": 80.5, "formula": "Al19In20P46V77", "electron_barrier_eV": 1.05, "hole_barrier_eV": 1.19, "interface_energy_J_per_m2": -0.28, "rough_electron_barriers_at_the_semiconductors_upper_and_lower_faces_from_the_field_in_its_middle_eV": [0.82, 1.28], "k_mesh": [4, 4, 1], "largest_force_eV_per_angstrom": 0.056, "relaxation_settled": true, "thickest_mixed_layer_angstrom": 2.3, "contact_atoms": 77, "contact_atoms_over_3.6_angstrom_from_the_semiconductors": 39, "structure_from_the_learned_potential": {"lattice_angstrom": [[4.012, 8.024, 0.0], [-8.024, 4.012, 0.0], [3.201, 3.186, 36.374]], "species": ["V", "V", "V", "V", "V", "V", "V", "V", "V", "V", "V", "V", "P", "V", "P", "P", "V", "V", "V", "V", "V", "V", "V", "V", "P", "V", "P", "V", "In", "In", "In", "In", "In", "P", "P", "P", "P", "P", "Al", "Al", "Al", "Al", "Al", "P", "P", "P", "P", "P", "In", "In", "In", "In", "In", "P", "P", "P", "P", "P", "Al", "Al", "Al", "Al", "Al", "P", "P", "P", "P", "P", "In", "In", "In", "In", "In", "P", "P", "P", "P", "P", "Al", "Al", "Al", "Al", "Al", "P", "P", "P", "P", "P", "In", "In", "In", "In", "In", "P", "P", "P", "P", "Al", "P", "Al", "Al", "V", "V", "Al", "V", "V", "V", "P", "V", "P", "P", "P", "P", "P", "V", "V", "V", "V", "V", "V", "V", "V", "V", "V", "V", "V", "V", "V", "V", "V", "V", "V", "V", "V", "V", "V", "V", "V", "V", "V", "V", "V", "V", "V", "V", "V", "V", "V", "V", "V", "V", "V", "V", "V", "V", "V", "V", "V", "V", "V", "V", "V"], "cartesian_positions_angstrom": [[-6.783, 5.183, -14.895], [-1.518, 2.554, -14.895], [0.117, 9.096, -14.721], [-2.542, 10.415, -14.686], [0.852, 3.879, -14.706], [-4.534, 6.374, -14.666], [-1.901, 5.057, -14.661], [-2.264, 7.663, -14.595], [0.477, 6.476, -14.593], [-4.85, 9.133, -14.568], [-4.263, 3.658, -14.54], [2.924, 8.002, -14.273], [-0.042, 2.049, -13.108], [-5.905, 7.113, -12.732], [0.918, 8.149, -12.704], [-3.798, 10.499, -12.668], [-1.315, 9.591, -12.671], [-3.206, 5.553, -12.633], [-1.065, 6.925, -12.61], [-0.546, 4.409, -12.607], [1.865, 5.895, -12.518], [-2.36, 2.401, -12.57], [-3.576, 8.14, -12.51], [-6.392, 4.408, -12.565], [-4.288, 3.543, -12.02], [3.045, 8.278, -11.646], [1.161, 4.344, -10.947], [0.148, 2.304, -10.745], [-5.155, 5.907, -10.413], [-1.86, 6.02, -10.054], [-2.058, 9.583, -10.01], [1.993, 6.557, -9.688], [-2.25, 1.718, -9.679], [0.097, 2.048, -8.395], [-3.846, 5.982, -8.301], [-3.954, 10.008, -8.314], [-0.033, 6.098, -8.232], [-0.187, 10.003, -8.215], [-7.973, 4.032, -7.055], [0.017, 4.028, -7.037], [-4.024, 8.019, -7.017], [-4.011, 4.013, -6.985], [-0.048, 8.033, -6.894], [-6.012, 4.027, -5.692], [2.005, 4.007, -5.708], [2.042, 8.027, -5.715], [-1.989, 4.0, -5.71], [-2.059, 8.021, -5.652], [-2.006, 10.03, -4.14], [-6.018, 6.018, -4.14], [2.006, 6.018, -4.14], [-2.006, 2.006, -4.14], [-2.006, 6.018, -4.14], [0.0, 10.03, -2.588], [-4.012, 6.018, -2.588], [-4.012, 10.03, -2.588], [0.0, 2.006, -2.588], [0.0, 6.018, -2.588], [-4.012, 4.012, -1.294], [-4.012, 8.024, -1.294], [0.0, 0.0, -1.294], [0.0, 4.012, -1.294], [0.0, 8.024, -1.294], [-6.018, 4.012, 0.0], [2.006, 4.012, 0.0], [2.006, 8.024, 0.0], [-2.006, 4.012, 0.0], [-2.006, 8.024, 0.0], [-2.006, 10.03, 1.552], [-6.018, 6.018, 1.552], [2.006, 6.018, 1.552], [-2.006, 2.006, 1.552], [-2.006, 6.018, 1.552], [0.0, 10.03, 3.104], [-4.012, 6.018, 3.104], [-4.012, 10.03, 3.104], [0.0, 2.006, 3.104], [0.0, 6.018, 3.104], [-4.012, 4.012, 4.398], [-4.012, 8.024, 4.398], [0.0, 0.0, 4.398], [0.0, 4.012, 4.398], [0.0, 8.024, 4.398], [-6.009, 3.964, 5.75], [2.011, 4.038, 5.755], [2.054, 7.988, 5.763], [-2.041, 3.907, 5.608], [-2.011, 8.118, 5.649], [-1.913, 6.005, 6.951], [-6.047, 5.999, 7.27], [-1.756, 1.982, 7.317], [-1.915, 9.994, 7.379], [2.137, 6.015, 7.42], [-0.09, 5.938, 8.656], [-3.83, 5.808, 8.752], [0.161, 9.608, 8.855], [-3.852, 10.013, 8.982], [-0.544, 3.706, 9.034], [1.078, 2.116, 9.732], [-3.468, 3.708, 9.766], [-3.583, 7.878, 9.834], [-1.505, 5.894, 10.698], [-1.331, 2.407, 11.244], [0.156, 9.29, 11.28], [-4.698, 5.838, 11.345], [0.738, 3.708, 11.456], [-3.418, 10.195, 11.526], [-5.309, 3.363, 11.528], [-7.039, 4.919, 11.625], [-1.995, 8.087, 11.632], [-5.029, 8.261, 11.717], [2.94, 7.951, 11.826], [-2.581, 4.366, 11.914], [0.357, 6.106, 11.919], [-0.696, 4.379, 13.404], [-1.392, 9.655, 13.44], [1.918, 5.636, 13.464], [1.328, 8.302, 13.471], [-0.374, 1.736, 13.503], [-5.98, 6.921, 13.524], [-3.577, 8.263, 13.575], [-1.006, 7.02, 13.56], [-3.13, 2.808, 13.509], [-5.728, 4.291, 13.674], [-3.38, 5.608, 13.662], [-3.973, 11.071, 13.754], [0.69, 3.69, 15.539], [2.636, 7.696, 15.604], [0.381, 6.294, 15.558], [-1.982, 4.954, 15.555], [-1.678, 2.327, 15.548], [0.002, 8.972, 15.533], [-2.319, 7.628, 15.608], [-4.685, 6.329, 15.62], [-4.34, 3.636, 15.604], [-2.61, 10.301, 15.662], [-4.977, 9.004, 15.59], [-7.054, 5.041, 15.659], [-0.662, 4.306, 17.6], [1.34, 8.334, 17.61], [-0.987, 6.972, 17.611], [-3.335, 5.622, 17.646], [-3.006, 2.95, 17.609], [-1.308, 9.658, 17.626], [-3.665, 8.326, 17.627], [-6.011, 7.002, 17.626], [-5.662, 4.332, 17.672], [-3.989, 11.044, 17.615], [1.678, 5.66, 17.598], [-0.322, 1.678, 17.646], [-2.014, 4.935, 19.645], [-0.006, 8.954, 19.683], [-2.285, 7.586, 19.611], [-4.674, 6.345, 19.72], [-4.334, 3.625, 19.709], [-2.642, 10.366, 19.643], [-4.994, 9.02, 19.568], [0.707, 3.661, 19.701], [-6.97, 5.052, 19.749], [2.708, 7.694, 19.639], [0.273, 6.311, 19.608], [-1.669, 2.295, 19.694]]}, "structure_relaxed_in_r2scan": {"lattice_angstrom": [[4.012, 8.024, 0.0], [-8.024, 4.012, 0.0], [3.22, 3.186, 36.177]], "species": ["V", "V", "V", "V", "V", "V", "V", "V", "V", "V", "V", "V", "P", "V", "P", "P", "V", "V", "V", "V", "V", "V", "V", "V", "P", "V", "P", "V", "In", "In", "In", "In", "In", "P", "P", "P", "P", "P", "Al", "Al", "Al", "Al", "Al", "P", "P", "P", "P", "P", "In", "In", "In", "In", "In", "P", "P", "P", "P", "P", "Al", "Al", "Al", "Al", "Al", "P", "P", "P", "P", "P", "In", "In", "In", "In", "In", "P", "P", "P", "P", "P", "Al", "Al", "Al", "Al", "Al", "P", "P", "P", "P", "P", "In", "In", "In", "In", "In", "P", "P", "P", "P", "Al", "P", "Al", "Al", "V", "V", "Al", "V", "V", "V", "P", "V", "P", "P", "P", "P", "P", "V", "V", "V", "V", "V", "V", "V", "V", "V", "V", "V", "V", "V", "V", "V", "V", "V", "V", "V", "V", "V", "V", "V", "V", "V", "V", "V", "V", "V", "V", "V", "V", "V", "V", "V", "V", "V", "V", "V", "V", "V", "V", "V", "V", "V", "V", "V", "V"], "cartesian_positions_angstrom": [[-6.795, 5.199, -14.863], [-1.53, 2.585, -14.871], [0.117, 9.124, -14.696], [-2.551, 10.438, -14.663], [0.84, 3.883, -14.694], [-4.551, 6.386, -14.647], [-1.912, 5.077, -14.62], [-2.273, 7.684, -14.586], [0.481, 6.493, -14.58], [-4.865, 9.157, -14.539], [-4.267, 3.676, -14.539], [2.914, 8.019, -14.278], [-0.062, 2.063, -13.105], [-5.883, 7.074, -12.708], [0.908, 8.147, -12.692], [-3.812, 10.515, -12.654], [-1.313, 9.61, -12.688], [-3.303, 5.587, -12.625], [-1.108, 6.964, -12.603], [-0.539, 4.398, -12.586], [1.851, 5.891, -12.534], [-2.361, 2.394, -12.502], [-3.55, 8.166, -12.476], [-6.396, 4.442, -12.537], [-4.301, 3.543, -11.943], [3.028, 8.286, -11.613], [1.202, 4.337, -10.943], [0.096, 2.316, -10.762], [-5.3, 5.793, -10.296], [-1.791, 5.806, -10.096], [-2.09, 9.556, -10.019], [2.003, 6.543, -9.667], [-2.277, 1.673, -9.659], [0.095, 2.053, -8.385], [-3.79, 5.951, -8.336], [-3.949, 10.006, -8.294], [-0.035, 6.091, -8.23], [-0.212, 10.005, -8.217], [-7.966, 4.03, -7.049], [0.031, 4.03, -7.03], [-4.011, 7.999, -7.032], [-3.997, 4.009, -6.981], [-0.056, 8.034, -6.902], [-6.003, 4.029, -5.688], [2.021, 4.002, -5.708], [2.035, 8.028, -5.717], [-1.978, 4.0, -5.702], [-2.058, 8.019, -5.649], [-2.006, 10.03, -4.14], [-6.018, 6.018, -4.14], [2.006, 6.018, -4.14], [-2.006, 2.006, -4.14], [-2.006, 6.018, -4.14], [0.0, 10.03, -2.588], [-4.012, 6.018, -2.588], [-4.012, 10.03, -2.588], [0.0, 2.006, -2.588], [0.0, 6.018, -2.588], [-4.012, 4.012, -1.294], [-4.012, 8.024, -1.294], [0.0, 0.0, -1.294], [0.0, 4.012, -1.294], [0.0, 8.024, -1.294], [-6.018, 4.012, 0.0], [2.006, 4.012, 0.0], [2.006, 8.024, 0.0], [-2.006, 4.012, 0.0], [-2.006, 8.024, 0.0], [-2.006, 10.03, 1.552], [-6.018, 6.018, 1.552], [2.006, 6.018, 1.552], [-2.006, 2.006, 1.552], [-2.006, 6.018, 1.552], [0.0, 10.03, 3.104], [-4.012, 6.018, 3.104], [-4.012, 10.03, 3.104], [0.0, 2.006, 3.104], [0.0, 6.018, 3.104], [-4.012, 4.012, 4.398], [-4.012, 8.024, 4.398], [0.0, 0.0, 4.398], [0.0, 4.012, 4.398], [0.0, 8.024, 4.398], [-6.012, 3.964, 5.759], [2.013, 4.039, 5.754], [2.044, 7.984, 5.749], [-2.041, 3.927, 5.626], [-2.008, 8.11, 5.669], [-1.911, 6.012, 7.002], [-6.1, 6.006, 7.269], [-1.712, 1.963, 7.301], [-1.924, 9.997, 7.4], [2.148, 6.013, 7.412], [-0.073, 5.953, 8.699], [-3.874, 5.826, 8.776], [0.202, 9.636, 8.876], [-3.864, 10.048, 8.998], [-0.548, 3.718, 9.013], [1.091, 2.152, 9.774], [-3.511, 3.73, 9.784], [-3.644, 7.923, 9.851], [-1.502, 5.916, 10.743], [-1.303, 2.37, 11.207], [0.125, 9.153, 11.282], [-4.732, 5.924, 11.328], [0.702, 3.769, 11.466], [-3.41, 10.188, 11.587], [-5.29, 3.342, 11.539], [-6.971, 4.964, 11.68], [-2.092, 8.068, 11.698], [-5.042, 8.31, 11.769], [2.988, 7.987, 11.828], [-2.523, 4.322, 11.905], [0.392, 6.205, 11.933], [-0.66, 4.39, 13.422], [-1.376, 9.661, 13.468], [1.876, 5.632, 13.534], [1.356, 8.286, 13.469], [-0.338, 1.737, 13.531], [-5.988, 6.937, 13.54], [-3.596, 8.294, 13.647], [-1.009, 7.043, 13.587], [-3.1, 2.804, 13.509], [-5.696, 4.266, 13.689], [-3.344, 5.629, 13.625], [-3.974, 11.091, 13.792], [0.687, 3.671, 15.528], [2.647, 7.705, 15.581], [0.379, 6.312, 15.536], [-1.986, 4.951, 15.508], [-1.67, 2.326, 15.53], [0.012, 8.968, 15.535], [-2.309, 7.62, 15.587], [-4.678, 6.305, 15.587], [-4.321, 3.621, 15.574], [-2.595, 10.3, 15.655], [-4.989, 9.009, 15.598], [-7.037, 5.039, 15.631], [-0.681, 4.295, 17.502], [1.36, 8.352, 17.562], [-0.985, 6.968, 17.546], [-3.349, 5.603, 17.566], [-3.012, 2.955, 17.532], [-1.318, 9.664, 17.576], [-3.682, 8.315, 17.55], [-6.008, 6.99, 17.554], [-5.665, 4.336, 17.624], [-3.983, 11.06, 17.562], [1.678, 5.655, 17.518], [-0.308, 1.692, 17.586], [-2.018, 4.933, 19.5], [-0.018, 8.944, 19.553], [-2.31, 7.578, 19.487], [-4.673, 6.344, 19.608], [-4.34, 3.642, 19.592], [-2.632, 10.364, 19.537], [-4.995, 9.01, 19.435], [0.714, 3.674, 19.572], [-6.971, 5.051, 19.618], [2.701, 7.706, 19.516], [0.291, 6.305, 19.474], [-1.656, 2.31, 19.555]]}}], "notes_on_the_results": {"notes": ["in cells 1, 2, 3 and 4 the two interfaces together are rich in the semiconductor's anions, as the search could choose among a face's endings and add atoms; a real contact with fewer to draw on could have another barrier", "in 3 of its 4 cells the two crystals have mixed, so the interface isn't abrupt: the barrier there is that of the mixed layer found, and not of the contact's own crystal and face, and the interface energy includes the heat of that reaction, as far as this thin cell and short search let it go", "the search could add or remove atoms at the chemical potentials given, as if from a reservoir, and the interface energy includes what that gained; had the two crystals been their only source, with pure elements left over or the alloy's proportions shifted, the same cells would give −0.06 J/m², or less if those elements reacted in turn", "along (001) this ordered alloy is a stack of pure planes, and the search tried only three of each face's four endings, so which parent compound's layer meets the contact, and a surplus of up to a plane, may come from that limit or from only a slight preference"]}, "run_times": ["structure search with the learned potential PET-MAD, 8 runs (103 to 201 atoms): 436 to 1,035 s each on 16 vCPUs (AMD EPYC, Intel Xeon).", "r²SCAN relaxation in our DFT code, 4 runs (162 to 201 atoms): 218 to 325 s each on 16 vCPUs (AMD EPYC).", "r²SCAN single point in our DFT code (170 atoms): 351 s on 60 vCPUs (AMD EPYC).", "r²SCAN single point in our DFT code (201 atoms): 120 s on 60 vCPUs (Intel Xeon).", "r²SCAN single point in our DFT code, 2 runs (162 to 163 atoms): 287 to 318 s each on 16 vCPUs (AMD EPYC)."]}